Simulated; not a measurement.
{"material": "amorphous Ge₁₃Te₈₇", "family": "selector and phase-change alloys", "design": {"base": "Te", "second": "Ge", "second_percent": 13, "third": null, "third_percent": 0, "fourth": null, "fourth_percent": 0}, "nominal_atomic_percent": {"Ge": 13.0, "Te": 87.0}, "method": "One cell of this glass, which learned potentials quenched from the melt and DFT then relaxed. One cell's values scatter about the glass's. The melts were cooled under a load, which was chosen to bring six trial glasses near their measured densities. So fast a quench leaves more disorder than a real glass has, and the composition may really crystallise or unmix. The cells were relaxed in r²SCAN+rVV10 at one k-point, without spin, first by VASP and then more tightly by our DFT code, which moved this cell's atoms by up to 0.89 Å. The density, the neighbours, the spectrum and HSE06's levels are our DFT code's, of the cells as it left them. The moduli, the formation energy and any dielectric constant are VASP's, of the cells as VASP had left them. A cell counts as relaxed if no force is over 0.15 eV/Å. A learned potential proposes how the ions follow a strain or a field, and directions in which it slides are pinned. That can leave one cell's modulus a fifth too high. The moduli are Voigt's averages, an upper bound. Neighbours are counted within 0.4 Å of the sum of their covalent radii but not across four-membered rings, and their means are over the atoms. The mean bond length averages each kind of bond's median. The formation energy is from the elements' crystals and molecules, whose runs had their own cutoff and k-meshes, with no correction. The electrons' responses are plain r²SCAN's. The spectrum is our DFT code's, of independent electrons on a 2×2×2 mesh, with the empty bands raised by HSE06's shift. Tauc's line is fitted where α is 100,000 to 400,000 per cm. The index is at 1550 nm, from that spectrum alone. The index leaves out the defects' absorption, below the Tauc gap or under 0.25 eV in r²SCAN. A nearly gapless cell's index can be a fifth from the others'. In plain r²SCAN this cell's gap is 0.37 eV at Γ, but 0.29 eV on the spectrum's mesh, so a gap at Γ overstates its band gap.", "check_against_measurements": {"summary": "Against measurements on chalcogenide films and glasses, this method's mean error, and its root-mean-square error in a change, were: density 3% low and 4% (32 cases, and 1 with no value); Young's modulus 14% low and 20% (32 cases); index 7% high and 11% (18 cases); dielectric constant κ 4% high and 24% (8 cases, and 2 with no value); Tauc gap 22% low and 29% (27 cases). Over amorphous materials of all sorts, they were 1% high and 2% for 50 bond lengths, and 1% high and 13% for 53 coordination numbers. Between like materials the Tauc gap did no better than predicting no change. There were too few cases to judge dielectric constant κ. No formation energy or thermal conductivity was compared. The check didn't have our DFT code's relaxation, spectra and levels, so the errors with those are untested.", "properties": {"density": {"bar": "met", "least_change_taken_as_resolved": "10%"}, "Young's modulus": {"bar": "missed, with an error in a change of 20%, against a bar of 13% and 44% for predicting no change", "least_change_taken_as_resolved": "22%"}, "refractive index": {"bar": "missed, with an error in a change of 11%, against a bar of 3.5% and 22% for predicting no change", "least_change_taken_as_resolved": "13%"}, "mean bond length": {"bar": "missed, with an error in a change of 2.7% among films, against a bar of 2% and 22% for predicting no change", "least_change_taken_as_resolved": "4%"}, "mean coordination number": {"bar": "missed, with an error in a change of 13% (15% among films), against a bar of 10% and 69% for predicting no change", "least_change_taken_as_resolved": "17%"}}, "failed": {"Tauc gap, between like materials": "an error in a change of 29%, against a bar of 9% and 24% for predicting no change"}}, "atoms_in_the_cell": {"Ge": 13, "Te": 87}, "density_g_per_cm3": 5.549, "youngs_modulus_gpa": null, "mean_coordination": 2.52, "mean_bond_length_angstrom": 2.765, "formation_energy_ev_per_atom": 0.1, "refractive_index": 4.595, "tauc_gap_ev": 0.709, "bulk_modulus_gpa": null, "shear_modulus_gpa": null, "hse06_gap_between_levels_at_gamma_ev": 0.616, "failures": ["It gave no response to a field. As VASP had left it, its ε∞ was very uneven or far too large, as a level in the gap can make it, and is left out."], "structure_from_the_learned_potential": {"cubic_cell_side_angstrom": 15.21, "positions_angstrom": {"Ge": [[5.729, 8.435, 14.378], [1.185, 4.48, 10.416], [13.5, 10.613, 10.833], [4.189, 6.518, 2.151], [13.113, 5.688, 12.559], [1.985, 5.259, 5.536], [2.631, 0.133, 8.144], [10.543, 12.833, 9.46], [4.735, 9.839, 0.946], [3.506, 1.745, 11.784], [6.949, 14.596, 0.851], [7.888, 4.726, 9.688], [4.445, 5.425, 11.09]], "Te": [[0.632, 11.172, 3.514], [4.856, 12.076, 4.804], [10.036, 0.656, 6.864], [9.924, 6.88, 14.33], [12.072, 4.716, 14.822], [7.971, 8.722, 12.993], [4.61, 10.63, 7.195], [11.479, 4.315, 3.143], [0.522, 1.709, 6.043], [12.823, 9.673, 8.531], [0.79, 14.529, 1.548], [3.225, 4.125, 1.922], [8.864, 7.138, 1.722], [14.152, 1.175, 8.264], [10.821, 12.59, 6.854], [6.778, 2.576, 8.68], [10.423, 4.291, 9.947], [0.79, 7.196, 10.648], [0.371, 4.558, 7.425], [4.162, 3.173, 9.5], [0.217, 12.834, 13.269], [3.999, 0.889, 4.096], [2.627, 8.296, 1.077], [6.913, 5.321, 12.014], [9.732, 8.528, 5.279], [13.992, 6.376, 0.95], [7.786, 9.833, 6.942], [8.159, 12.41, 6.027], [7.038, 12.229, 9.806], [11.893, 1.092, 4.814], [4.451, 4.627, 5.853], [13.929, 1.104, 13.64], [0.725, 10.486, 11.844], [1.769, 7.794, 4.954], [15.119, 7.035, 13.475], [8.429, 3.364, 0.585], [5.977, 2.137, 0.198], [9.977, 3.511, 6.899], [4.513, 6.932, 8.837], [8.998, 4.141, 4.29], [11.845, 10.172, 2.146], [14.457, 9.459, 1.672], [5.018, 9.166, 10.443], [12.974, 13.188, 10.433], [3.815, 11.944, 14.986], [11.427, 7.242, 2.92], [14.107, 10.709, 5.682], [2.529, 0.963, 0.128], [9.364, 10.699, 10.366], [2.624, 4.221, 12.911], [1.895, 10.454, 7.469], [4.778, 14.647, 6.298], [7.714, 11.746, 0.917], [8.94, 14.791, 10.162], [8.782, 11.446, 13.579], [10.36, 6.752, 7.333], [5.147, 7.14, 4.546], [14.419, 7.204, 8.046], [0.835, 0.877, 10.322], [12.412, 13.84, 3.748], [9.735, 2.519, 13.386], [13.127, 12.117, 14.625], [6.086, 6.139, 0.351], [10.143, 0.318, 0.015], [4.711, 14.73, 9.888], [14.215, 7.485, 5.105], [5.88, 12.037, 12.437], [12.067, 9.574, 12.775], [11.362, 7.214, 11.315], [10.168, 13.04, 2.125], [6.523, 2.203, 3.827], [6.029, 9.747, 3.201], [8.058, 15.061, 3.276], [13.887, 3.744, 11.053], [3.296, 12.743, 11.214], [4.366, 13.929, 1.817], [0.72, 14.31, 4.729], [13.421, 0.469, 1.095], [1.316, 12.889, 8.806], [14.281, 13.318, 6.855], [11.559, 14.133, 13.093], [0.61, 2.962, 14.696], [11.15, 1.135, 10.983], [3.711, 8.247, 12.71], [7.496, 6.664, 7.938], [0.955, 4.008, 3.453], [5.953, 1.207, 12.786]]}}, "structure_relaxed_by_dft": {"cubic_cell_side_angstrom": 15.332, "positions_angstrom": {"Ge": [[5.524, 8.426, 14.685], [1.341, 4.92, 10.31], [13.882, 10.873, 11.047], [4.181, 6.335, 2.301], [13.118, 5.689, 12.489], [1.847, 5.569, 5.818], [2.721, 0.137, 8.588], [10.722, 12.687, 9.839], [4.549, 9.776, 1.202], [3.86, 2.134, 11.688], [6.441, 14.743, 1.166], [8.471, 4.888, 9.0], [5.075, 5.109, 10.544]], "Te": [[0.417, 11.36, 3.265], [5.019, 12.247, 5.292], [10.284, 0.022, 6.886], [9.654, 6.929, 14.303], [11.926, 4.6, 14.628], [7.727, 8.86, 13.329], [4.446, 10.844, 7.629], [11.886, 4.261, 3.174], [0.767, 1.984, 6.489], [13.547, 10.3, 8.534], [0.82, 0.061, 2.087], [2.929, 4.056, 2.258], [8.9, 6.976, 1.631], [14.288, 1.155, 8.48], [10.75, 12.328, 7.22], [7.677, 2.554, 8.074], [11.074, 4.765, 9.372], [0.679, 7.518, 10.891], [0.182, 4.748, 7.679], [4.825, 2.828, 9.293], [0.041, 13.487, 13.604], [3.855, 0.934, 4.4], [2.529, 8.098, 1.329], [7.508, 5.501, 11.316], [10.169, 9.012, 5.136], [13.612, 6.204, 0.896], [7.852, 9.454, 6.657], [8.005, 12.294, 6.417], [7.242, 11.779, 9.971], [12.572, 0.253, 5.339], [4.254, 4.634, 5.994], [13.969, 1.232, 14.19], [0.712, 10.974, 12.54], [1.92, 8.204, 5.583], [15.005, 7.174, 13.495], [8.343, 3.088, 0.506], [5.833, 1.998, 0.049], [10.155, 2.902, 6.565], [4.114, 6.921, 8.965], [9.436, 3.379, 3.888], [12.009, 9.999, 1.394], [14.687, 9.518, 1.37], [4.834, 8.912, 10.749], [13.117, 13.403, 10.633], [3.489, 11.888, 0.106], [11.621, 7.331, 2.695], [13.568, 11.421, 4.881], [2.431, 0.936, 15.228], [9.765, 10.447, 10.888], [3.689, 4.574, 12.724], [1.699, 10.646, 7.784], [5.023, 14.896, 6.515], [7.409, 12.183, 0.746], [8.953, 14.5, 10.433], [9.092, 11.575, 13.78], [10.839, 6.932, 7.046], [5.141, 7.037, 4.659], [13.778, 7.525, 8.031], [1.548, 1.186, 10.888], [12.407, 13.572, 3.483], [9.758, 2.358, 12.896], [13.147, 12.947, 15.143], [6.105, 6.109, 0.501], [9.784, 0.594, 15.123], [4.986, 14.608, 9.943], [14.475, 7.96, 5.376], [5.979, 11.799, 12.48], [12.187, 9.727, 12.608], [11.487, 7.168, 11.008], [9.587, 12.882, 2.338], [6.104, 2.219, 3.48], [5.946, 9.812, 3.356], [7.869, 15.209, 3.328], [14.266, 3.789, 11.147], [3.495, 12.785, 11.471], [4.033, 13.853, 2.049], [0.76, 14.6, 5.224], [13.882, 1.571, 1.603], [1.315, 13.076, 9.256], [14.453, 13.845, 7.423], [11.007, 13.762, 13.518], [0.838, 2.938, 14.244], [11.049, 1.11, 10.791], [3.438, 8.217, 13.065], [8.039, 6.232, 6.795], [0.689, 5.017, 3.494], [5.731, 0.656, 12.781]]}}, "structure_as_vasp_had_left_it": {"cubic_cell_side_angstrom": 15.314, "positions_angstrom": {"Ge": [[5.552, 8.335, 14.605], [1.202, 5.014, 10.218], [13.886, 10.83, 10.912], [4.175, 6.198, 2.224], [13.087, 5.789, 12.516], [1.884, 5.482, 5.777], [2.817, 15.233, 8.341], [10.762, 12.796, 9.764], [4.564, 9.696, 1.12], [3.78, 1.798, 11.998], [6.602, 14.711, 1.355], [8.24, 4.917, 9.429], [4.852, 4.983, 10.756]], "Te": [[0.473, 11.451, 3.038], [5.05, 11.981, 5.107], [10.22, 0.361, 6.86], [9.692, 6.997, 14.33], [11.996, 4.654, 14.683], [7.766, 8.89, 13.312], [4.607, 10.378, 7.344], [11.708, 4.299, 3.11], [0.661, 2.035, 6.195], [13.211, 10.245, 8.465], [1.206, 0.391, 1.896], [2.97, 3.876, 2.18], [8.918, 7.022, 1.71], [14.568, 1.064, 8.416], [10.796, 12.586, 7.112], [7.395, 2.667, 8.313], [10.847, 4.808, 9.637], [0.579, 7.612, 10.783], [0.127, 4.771, 7.589], [4.69, 2.724, 9.437], [0.016, 13.341, 13.697], [4.008, 0.848, 4.391], [2.551, 7.992, 1.239], [7.206, 5.262, 11.763], [9.505, 8.672, 5.106], [13.804, 6.052, 0.953], [7.897, 9.816, 7.22], [8.083, 12.453, 6.333], [7.25, 11.95, 10.026], [12.387, 0.599, 5.151], [4.279, 4.543, 6.014], [13.687, 1.146, 14.269], [0.691, 10.908, 12.505], [1.912, 8.108, 5.393], [15.124, 7.093, 13.465], [8.442, 3.123, 0.558], [6.011, 1.858, 0.09], [10.143, 3.233, 6.714], [4.098, 6.794, 9.047], [9.224, 3.947, 4.171], [12.018, 9.901, 1.486], [14.694, 9.407, 1.391], [4.851, 8.897, 10.702], [13.206, 13.406, 10.489], [3.569, 11.878, 0.141], [11.557, 7.297, 2.85], [13.781, 11.465, 4.922], [2.327, 0.874, 14.422], [9.776, 10.579, 10.895], [3.499, 4.358, 12.888], [1.811, 10.426, 7.574], [5.114, 14.687, 6.489], [7.519, 12.23, 0.836], [9.066, 14.644, 10.5], [9.089, 11.676, 13.727], [10.457, 6.931, 7.156], [5.156, 6.882, 4.592], [13.648, 7.527, 7.88], [1.179, 0.943, 10.47], [12.476, 13.692, 3.563], [9.845, 2.446, 12.926], [13.036, 12.81, 15.172], [6.123, 6.024, 0.454], [9.902, 0.663, 15.142], [4.908, 14.573, 9.95], [14.437, 7.923, 5.242], [5.964, 11.761, 12.489], [12.194, 9.839, 12.613], [11.414, 7.296, 11.104], [9.797, 12.874, 2.402], [6.286, 2.216, 3.593], [5.998, 9.688, 3.257], [8.099, 15.266, 3.434], [14.031, 3.935, 10.957], [3.391, 12.763, 11.473], [4.145, 13.907, 2.143], [0.824, 14.685, 4.918], [14.075, 1.666, 1.62], [1.487, 12.841, 9.086], [14.578, 13.722, 7.159], [11.054, 13.8, 13.433], [0.537, 2.793, 13.658], [11.231, 1.194, 10.871], [3.454, 8.191, 13.001], [7.641, 6.574, 7.504], [0.733, 4.756, 3.495], [6.073, 0.687, 12.848]]}}, "notes_on_the_results": {"why_null": "Values of youngs_modulus_gpa, bulk_modulus_gpa and shear_modulus_gpa that aren't known to be sound are left out."}, "run_times": ["melt and quench on a learned NEP in LAMMPS, and an anneal on PET-MAD-S 1.6, 6 runs (100 atoms): 631 to 762 s each on 4 vCPUs (AMD EPYC, Intel Xeon).", "r²SCAN+rVV10 relaxation in our DFT code, 6 runs (100 atoms): 152 to 336 s each on 8 vCPUs (Intel Xeon).", "r²SCAN optical spectrum and HSE06 levels in our DFT code, 6 runs (100 atoms): 133 to 472 s each on 16 vCPUs (AMD EPYC, Intel Xeon)."]}